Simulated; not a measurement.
{"formula": "Ca6AuN3Br2", "space_group": "P-3m1", "property": "relaxed structure and formation energy", "method": {"name": "r²SCAN", "program": "dft", "known_error": "On compounds other than oxides and halides in our tests, it missed measured formation enthalpies by 0.06 eV per atom and volumes by 1.6% on average. Its competing phases and elements may have used any of our builds. Put on one zero, their energies agreed within 0.13 meV per atom in nine of ten, but about one magnetic run in fifty ended in another state."}, "notes": ["A learned potential took the relaxation's first steps, and DFT finished it. No distortion of lower symmetry was looked for, except any that an order of spins or orbitals brings, so the crystal may be unstable against one.", "The values with spin–orbit coupling rest on a further run, with no atom moved. All the others leave it out.", "The hull is built from a list of measured and predicted phases of these elements, in the same method. Most of those were relaxed by a learned potential and then loosely by DFT, which in a few left the potential's cell as it was.", "In our tests the cohesive energies of 22 transition metals missed by 0.4 eV per atom on average, and a compound carries its elements' errors in proportion.", "A label such as Ca1 counts that element's sites, in the structure's order.", "The formation energy is relative to fcc Ca, fcc Au, N₂ molecules and solid Br₂.", "Our list of phases has no other structure of this formula, so none was compared.", "In our tests on compounds of Rh, Ir, Pd, Pt or Au with oxygen or a halogen, the gap in r²SCAN was typically 30 to 50% narrower than HSE06's, which may itself be too wide."], "structure": {"cell": {"a": 3.682, "c": 20.748}, "sites": [["Ca", "2c", 0, 0, 0.2271], ["Ca", "2d", "1/3", "2/3", 0.1095], ["Ca", "2d", "1/3", "2/3", 0.5586], ["Au", "1a", 0, 0, 0], ["N", "1b", 0, 0, 0.5], ["N", "2d", "1/3", "2/3", 0.8309], ["Br", "2d", "1/3", "2/3", 0.3343]], "relaxed_in": "r²SCAN", "before_relaxation": {"source": "a calculated one, made by putting other elements into a structure from the Materials Project or the Crystallography Open Database and relaxing it with the learned potential PET-OMat", "space_group": "P-3m1", "cell": {"a": 3.704, "c": 21}, "sites": [["Ca", "2c", 0, 0, 0.2268], ["Ca", "2d", "1/3", "2/3", 0.1097], ["Ca", "2d", "1/3", "2/3", 0.5585], ["Au", "1a", 0, 0, 0], ["N", "1b", 0, 0, 0.5], ["N", "2d", "1/3", "2/3", 0.8307], ["Br", "2d", "1/3", "2/3", 0.3348]]}}, "values": {"formation_energy_eV_per_atom": -1.393, "energy_above_hull_meV_per_atom": 7, "cohesive_energy_eV_per_atom": 4.14, "band_gap_eV": 1.17, "gap_is_direct": true, "least_direct_gap_eV": 1.17, "density_g_per_cm3": 4.36, "volume_Å3_per_atom": 20.3, "magnetic_order": "none", "formation_energy_with_spin_orbit_eV_per_atom": -1.384, "band_gap_with_spin_orbit_eV": 1.09, "least_direct_gap_with_spin_orbit_eV": 1.09, "dimensions_of_bonding": 3, "is_polar": false, "nearest_neighbours_Å": {"Ca–N": 2.44, "Ca–Br": 3.08, "Ca–Au": 3.11}, "neighbours": {"Ca1 and Ca3": "3 N at 2.44 to 2.45 Å and 3 Br at 3.08 Å [CaN₃Br₃ octahedron, angles 74 to 98°]", "Ca2": "3 N at 2.46 Å and 3 Au at 3.11 Å", "Au": "6 Ca at 3.11 Å", "N1 and N2": "6 Ca at 2.44 to 2.46 Å", "Br": "6 Ca at 3.08 Å"}, "shortest_distances_of_other_pairs_Å": {"Ca–Ca": 3.23, "Au–Au": 3.68}, "lowest_mixture_of_other_formulas": [{"formula": "Ca2NBr", "space_group": "R-3m", "share_of_atoms": 0.667, "formation_energy_eV_per_atom": -1.641, "structure_is_from": "the Materials Project"}, {"formula": "Ca2AuN", "space_group": "Cmcm", "share_of_atoms": 0.333, "formation_energy_eV_per_atom": -0.92, "structure_is_from": "the Materials Project"}], "energy_above_that_mixture_meV_per_atom": 7}, "notes_on_the_results": {"notes": ["Through their 3 N and 3 Br, Ca1 and Ca3 each share edges with 12 Ca, and corners with 6 Ca (Ca–N/Br–Ca 179 to 180°). Through its 3 N, Ca2 shares edges with 3 Ca, and corners with 9 Ca (Ca–N–Ca 97 to 179°). That count leaves out Au.", "No moments survive from a start with parallel spins.", "The band gap is direct, at L."]}, "run_times": {"relaxation_and_ground_state": ["r²SCAN single point, 3 runs (12 atoms): from 10 s (27 k-points) to 16 s (200 k-points) on 4 vCPUs (Intel Xeon), summing to 41 s.", "r²SCAN relaxation (12 atoms, 144 k-points, 5 steps): 11 s on 16 vCPUs (Intel Xeon).", "r²SCAN single point with band energies, 2 runs (12 atoms, 36 k-points): 6 s (bands at 42 k-points) and 10 s (bands at 33 k-points) on 4 vCPUs.", "r²SCAN+SOC single point with band energies (12 atoms, 27 k-points, bands at 9 k-points): 13 s on 16 vCPUs (Intel Xeon).", "Together these used 10 vCPU-minutes."]}}